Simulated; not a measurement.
{"formula": "KMnF3", "space_group": "Pm-3m", "property": "relaxed structure and ground state", "method": {"name": "r²SCAN+U (U = 1.7 eV on Mn)", "program": "dft", "in_general": "The crystal is relaxed with density functional theory in a plane-wave PAW code, using r²SCAN+U, with spin. That is r²SCAN, a meta-GGA functional, with Dudarev's U of 1.4 eV on Ti, 1 eV on V, 1 eV on Cr, 1.7 eV on Mn, 2.5 eV on Fe, 2.3 eV on Co, 2.4 eV on Ni, 2.7 eV on Mo and 3 eV on W. DFT starts from a learned potential's guess (PET-MAD or PET-OMat) where that lies near the starting structure, and from the starting structure too where the guess goes far. A few collinear magnetic orders are tried wherever a moment survives, and the relaxation keeps the starting symmetry unless such an order, or an order of the orbitals, lowers it. All this is at 0 K, for perfectly ordered crystals, without zero-point energy, spin–orbit coupling or long-range dispersion forces. Each U acts on the metal's d orbitals, made orthogonal to its neighbours' orbitals. Shinagawa et al. fitted the values to oxides' enthalpies and cathodes' voltages (2026, arXiv:2611.35542), and we refitted V's and Fe's to measured enthalpies, since theirs act on other orbitals and are too strong on these. With a U the d electrons can settle in several states. So where a magnetic ion's electrons have a choice of orbitals, or a magnet has little or no gap, the DFT code searches for the lowest state within the cell. Where its orbitals have less symmetry than the crystal, the atoms are free to follow. Bonding puts some charge into orbitals that are formally empty, most often under 0.4 of an electron for each orbital and spin, but up to about 0.75 in those that point at the anions around trivalent or tetravalent Mn or Ni. So a d shell's printed occupations add up to more than its ion's count, by about 0.3 for a divalent ion in an oxide, 1 for a trivalent one, 2 for a tetravalent one, and 2 to 4.5 where it is formally empty.", "caveats": ["The reference energies of O₂, F₂, Cl₂ and each metal with a U, and most values of U, were fitted to measured formation enthalpies, which may have included this crystal's."]}, "values": {"volume_Å3_per_atom": 14.78, "density_g_per_cm3": 3.39, "formation_energy_eV_per_atom": -3.035, "band_gap_eV": 4.07, "least_direct_gap_eV": 4.16, "magnetic_order": "antiferromagnetic", "net_spin_moment_μB_per_formula_unit": 0.0, "largest_atomic_spin_moment_μB": 4.23}, "structure": {"cell": {"a": 4.197}, "sites": [["K", "1a", 0, 0, 0], ["Mn", "1b", 0.5, 0.5, 0.5], ["F", "3c", 0, 0.5, 0.5]], "relaxed_in": "r²SCAN+U (U = 1.7 eV on Mn)", "starting_structure": "a measured one from the Crystallography Open Database", "before_relaxation": {"space_group": "Pm-3m", "cell": {"a": 4.189}, "sites": [["K", "1a", 0, 0, 0], ["Mn", "1b", 0.5, 0.5, 0.5], ["F", "3c", 0, 0.5, 0.5]]}}, "measured": ["Measured at 298 K: a = 4.189 Å (Ivanov et al., Acta Crystallographica B, 2004; COD 2102562). The relaxed volume is 0.6% larger."], "notes_on_the_results": {"notes": ["Relaxed KMnF₃: space group Pm-3m, 5 atoms in the primitive cell, 14.78 Å³ per atom, 3.39 g/cm³", "Neighbours: K has 12 F at 2.97 Å [KF₁₂ cuboctahedron]. Mn has 6 F at 2.10 Å [MnF₆ octahedron]. F has 2 Mn at 2.10 Å (180° apart) and 4 K at 2.97 Å. The shortest K–Mn distance is 3.63 Å.", "Formation energy: −3.035 eV per atom, from bcc K (space group Im-3m), Mn's fitted energy and F₂'s fitted energy.", "Magnetism: antiferromagnetic, with no net moment. Spins are opposed in all of the Mn–Mn pairs at 4.20 Å and in none at 5.93 Å. The spins form alternating (111) layers, 2.4 Å apart. The pairs that F bridges at over 140° are Mn–F–Mn at 4.20 Å (180°), all opposed. The moments within atomic spheres, whose radii are about 0.4 of each atom's shortest bond and so grow with it, are Mn ±4.23 μB.", "This is the lowest state found from four collinear starts. On the structure relaxed from parallel spins, rougher runs with fewer k-points give the states these energies in meV per Mn, by the share of Mn–Mn pairs that are opposed: this order (all at 4.20 Å), −33; 2/3 at 4.20 Å, −23; 1/3 at 4.20 Å, −11.9; parallel, 0. With the full k-points, and relaxed only where that promised a gain, this state lies 33 meV per Mn below parallel spins. Relaxing this order promised next to no gain, so its structure is the one to which the parallel start relaxed.", "Occupations of the d shells' natural orbitals, out of 1 for each spin, with U = 1.7 eV on Mn: Mn, majority 1.00 × 3, 0.99 × 2 and minority 0.08 × 2, 0.03 × 3.", "Band gap (r²SCAN+U): 4.07 eV, indirect. The least direct gap is 4.16 eV. That is in the zone of the magnetic cell, which is twice as large as the crystal's primitive cell and folds its bands."]}, "run_times": {"this_calculation": ["r²SCAN+U single point, 9 runs (spin-polarised): from 3 s (5 atoms, 128 k-points, light settings) to 6 s (10 atoms, 7×7×7 k-mesh) on 4 vCPUs (AMD EPYC), summing to 39 s.", "r²SCAN+U relaxation (5 atoms, 128 k-points, spin-polarised, 5 steps): 5 s on 4 vCPUs (AMD EPYC).", "r²SCAN+U single point with band energies, 2 runs (10 atoms, 7×7×7 k-mesh, spin-polarised): 7 s (bands at 12 k-points) and 9 s (bands at 33 k-points) on 4 vCPUs (AMD EPYC).", "Together these used 4.0 vCPU-minutes."]}}